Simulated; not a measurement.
{"material": "amorphous Ca₀.₈Si₀.₂O₁.₂ on GaN", "family": "amorphous insulators on GaN and silicon carbide", "design": {"channel": "GaN", "host": "Ca", "guest": "Si", "share": 0.2, "nitrogen": 0}, "what": "one periodic stack of amorphous Ca₀.₈Si₀.₂O₁.₂ and GaN(0001), with two interfaces", "formula": "Ca44Ga120H18N120O75Si11", "method": "Quenched from the melt with the learned potential PET-MAD, and partly relaxed in r²SCAN with the channel's inner planes held. The barriers use this stack's line-up, HSE06 edges for the channel, and dielectric-dependent PBE0 edges for the vibrating glass. The channel is two mirrored halves, whose backs are capped with hydrogen and face each other across a gap.", "check_against_measurements": {"summary": "Barriers for holes were compared with 18 photoemission values from three groups, mostly of simple oxides on GaN. A change of insulator within one group's values was 0.63 eV off, against 1.03 eV for predicting no change, but among the metal oxides alone it was hardly better than predicting no change. Barriers for electrons failed the same check (1.6 eV off, no better than no change), and oxynitrides, the interface's own dipole and the other properties are unchecked.", "properties": {"barrier for holes": {"bar": "missed, with an error in a change of 0.63 eV, where 0.5 was allowed and predicting no change gives 1.03", "least_change_taken_as_resolved": "0.65 eV"}}, "failed": {"barrier for electrons": "an error in a change of 1.63 eV, against a bar of 0.50 and 1.60 for predicting no change"}}, "known_limit": "Against 12 measured cases on GaN and SiC, ten of this method's conduction edges were within about 0.8 eV, as often high as low. MgO's was about 3 eV too low, and that of an oxide of Al and Ti 1.5 eV too high. So a change in the barrier for electrons between insulators was no better than predicting none.", "caveats": ["By our own rule, a cell is partly crystallised if its cations' strongest Bragg peak is over half a perfect crystal's. Glassy ones have 0.15 to 0.4 of it, and some lie between.", "The hybrid's gaps of these glasses can miss those of real films by about 2 eV either way. Silica's is 9.9 eV against a measured 8.9 (Afanas'ev and Stesmans, 2000), and MgO's barriers on GaN are 2.3 eV for holes and 0.1 for electrons, against a measured 1.2 and 2.8 (Supardan and colleagues, 2019)."], "quench_ps": 13.8, "partly_crystallised": false, "strongest_bragg_peak_of_the_cations": 0.244, "barriers_ev": {"electrons": 1.998, "holes": 0.767}, "r2scan_gap_at_one_k_point_ev": 1.871, "largest_force_left_ev_angstrom": 0.198, "structure_from_learned_potential": {"lattice_angstrom": [[9.567, 5.524, 0.0], [-9.567, 5.524, 0.0], [0.0, 0.0, 50.584]], "sites_fractional": [["Ga", 0.9977, 0.4898, 0.5569], ["Ga", 0.1632, 0.8284, 0.5548], ["Ga", 0.0, 0.0134, 0.5543], ["Ga", 0.1541, 0.3211, 0.5527], ["Ga", 0.3313, 0.6678, 0.5581], ["Ga", 0.3376, 0.1631, 0.5455], ["Ga", 0.4994, 0.4952, 0.5591], ["Ga", 0.6619, 0.832, 0.5584], ["Ga", 0.5053, 0.0047, 0.5563], ["Ga", 0.6763, 0.3372, 0.5574], ["Ga", 0.8336, 0.6695, 0.5543], ["Ga", 0.8521, 0.1668, 0.5518], ["N", 0.163, 0.6617, 0.5432], ["N", 0.3323, 0.9929, 0.5415], ["N", 0.1731, 0.1661, 0.54], ["N", 0.3292, 0.4945, 0.5452], ["N", 0.4975, 0.8334, 0.5435], ["N", 0.5055, 0.3323, 0.5429], ["N", 0.6616, 0.6638, 0.5438], ["N", 0.8257, 0.9894, 0.5411], ["N", 0.679, 0.17, 0.5437], ["N", 0.8377, 0.5029, 0.5428], ["N", 0.0023, 0.8427, 0.5432], ["N", 0.0024, 0.3365, 0.5388], ["Ga", 0.1662, 0.6646, 0.5043], ["Ga", 0.3332, 0.9959, 0.5023], ["Ga", 0.1654, 0.1664, 0.5014], ["Ga", 0.3337, 0.5004, 0.5049], ["Ga", 0.5, 0.8329, 0.5046], ["Ga", 0.5042, 0.3371, 0.5031], ["Ga", 0.6658, 0.6671, 0.5046], ["Ga", 0.831, 0.9972, 0.5029], ["Ga", 0.6682, 0.1675, 0.5042], ["Ga", 0.8347, 0.5003, 0.5041], ["Ga", 0.0003, 0.8346, 0.5038], ["Ga", 0.9999, 0.3347, 0.5016], ["N", 0.0, 0.5, 0.4907], ["N", 0.1667, 0.8333, 0.4907], ["N", 0.0, 0.0, 0.4907], ["N", 0.1667, 0.3333, 0.4907], ["N", 0.3333, 0.6667, 0.4907], ["N", 0.3333, 0.1667, 0.4907], ["N", 0.5, 0.5, 0.4907], ["N", 0.6667, 0.8333, 0.4907], ["N", 0.5, 0.0, 0.4907], ["N", 0.6667, 0.3333, 0.4907], ["N", 0.8333, 0.6667, 0.4907], ["N", 0.8333, 0.1667, 0.4907], ["Ga", 0.0, 0.5, 0.452], ["Ga", 0.1667, 0.8333, 0.452], ["Ga", 0.0, 0.0, 0.452], ["Ga", 0.1667, 0.3333, 0.452], ["Ga", 0.3333, 0.6667, 0.452], ["Ga", 0.3333, 0.1667, 0.452], ["Ga", 0.5, 0.5, 0.452], ["Ga", 0.6667, 0.8333, 0.452], ["Ga", 0.5, 0.0, 0.452], ["Ga", 0.6667, 0.3333, 0.452], ["Ga", 0.8333, 0.6667, 0.452], ["Ga", 0.8333, 0.1667, 0.452], ["N", 0.1667, 0.6667, 0.4393], ["N", 0.3333, 1.0, 0.4393], ["N", 0.1667, 0.1667, 0.4393], ["N", 0.3333, 0.5, 0.4393], ["N", 0.5, 0.8333, 0.4393], ["N", 0.5, 0.3333, 0.4393], ["N", 0.6667, 0.6667, 0.4393], ["N", 0.8333, 1.0, 0.4393], ["N", 0.6667, 0.1667, 0.4393], ["N", 0.8333, 0.5, 0.4393], ["N", 0.0, 0.8333, 0.4393], ["N", 1.0, 0.3333, 0.4393], ["Ga", 0.1667, 0.6667, 0.4006], ["Ga", 0.3333, 1.0, 0.4006], ["Ga", 0.1667, 0.1667, 0.4006], ["Ga", 0.3333, 0.5, 0.4006], ["Ga", 0.5, 0.8333, 0.4006], ["Ga", 0.5, 0.3333, 0.4006], ["Ga", 0.6667, 0.6667, 0.4006], ["Ga", 0.8333, 1.0, 0.4006], ["Ga", 0.6667, 0.1667, 0.4006], ["Ga", 0.8333, 0.5, 0.4006], ["Ga", 0.0, 0.8333, 0.4006], ["Ga", 1.0, 0.3333, 0.4006], ["N", 0.0, 0.5, 0.388], ["N", 0.1667, 0.8333, 0.388], ["N", 0.0, 0.0, 0.388], ["N", 0.1667, 0.3333, 0.388], ["N", 0.3333, 0.6667, 0.388], ["N", 0.3333, 0.1667, 0.388], ["N", 0.5, 0.5, 0.388], ["N", 0.6667, 0.8333, 0.388], ["N", 0.5, 0.0, 0.388], ["N", 0.6667, 0.3333, 0.388], ["N", 0.8333, 0.6667, 0.388], ["N", 0.8333, 0.1667, 0.388], ["Ga", 0.0, 0.5, 0.3493], ["Ga", 0.1667, 0.8333, 0.3493], ["Ga", 0.0, 0.0, 0.3493], ["Ga", 0.1667, 0.3333, 0.3493], ["Ga", 0.3333, 0.6667, 0.3493], ["Ga", 0.3333, 0.1667, 0.3493], ["Ga", 0.5, 0.5, 0.3493], ["Ga", 0.6667, 0.8333, 0.3493], ["Ga", 0.5, 0.0, 0.3493], ["Ga", 0.6667, 0.3333, 0.3493], ["Ga", 0.8333, 0.6667, 0.3493], ["Ga", 0.8333, 0.1667, 0.3493], ["N", 0.1667, 0.6667, 0.3366], ["N", 0.3333, 1.0, 0.3366], ["N", 0.1667, 0.1667, 0.3366], ["N", 0.3333, 0.5, 0.3366], ["N", 0.5, 0.8333, 0.3366], ["N", 0.5, 0.3333, 0.3366], ["N", 0.6667, 0.6667, 0.3366], ["N", 0.8333, 1.0, 0.3366], ["N", 0.6667, 0.1667, 0.3366], ["N", 0.8333, 0.5, 0.3366], ["N", 0.0, 0.8333, 0.3366], ["N", 1.0, 0.3333, 0.3366], ["H", 0.3333, 1.0, 0.3165], ["H", 0.1667, 0.1667, 0.3165], ["H", 0.3333, 0.5, 0.3165], ["H", 0.5, 0.8333, 0.3165], ["H", 0.6667, 0.6667, 0.3165], ["H", 0.6667, 0.1667, 0.3165], ["H", 0.8333, 0.5, 0.3165], ["H", 0.0, 0.8333, 0.3165], ["H", 1.0, 0.3333, 0.3165], ["Ga", 0.0011, 0.503, 0.0002], ["Ga", 0.1735, 0.8367, 0.9997], ["Ga", 0.0017, 0.0019, 0.0], ["Ga", 0.1656, 0.3307, 0.9981], ["Ga", 0.3349, 0.6697, 0.9956], ["Ga", 0.3346, 0.1648, 0.9997], ["Ga", 0.5014, 0.5017, 0.0063], ["Ga", 0.6704, 0.834, 0.9984], ["Ga", 0.5041, 0.9996, 0.0005], ["Ga", 0.6705, 0.3351, 0.0028], ["Ga", 0.8337, 0.6652, 0.9999], ["Ga", 0.8386, 0.1667, 0.999], ["N", 0.1699, 0.668, 0.0118], ["N", 0.3383, 0.0014, 0.0135], ["N", 0.1704, 0.1677, 0.0125], ["N", 0.3321, 0.5004, 0.0108], ["N", 0.5013, 0.8314, 0.0117], ["N", 0.5003, 0.3331, 0.0129], ["N", 0.6695, 0.6669, 0.0132], ["N", 0.8346, 0.0004, 0.0129], ["N", 0.6711, 0.1662, 0.0123], ["N", 0.8364, 0.5031, 0.0143], ["N", 0.0023, 0.8335, 0.0112], ["N", 0.0021, 0.3361, 0.012], ["Ga", 0.1676, 0.6671, 0.0506], ["Ga", 0.334, 0.9999, 0.0515], ["Ga", 0.1671, 0.1669, 0.051], ["Ga", 0.3307, 0.5004, 0.051], ["Ga", 0.4998, 0.8324, 0.0504], ["Ga", 0.4994, 0.3317, 0.0522], ["Ga", 0.6689, 0.6688, 0.052], ["Ga", 0.8333, 0.0001, 0.0511], ["Ga", 0.6676, 0.1655, 0.0513], ["Ga", 0.8348, 0.5013, 0.052], ["Ga", 0.0009, 0.8337, 0.0507], ["Ga", 0.9999, 0.3335, 0.0508], ["N", 0.0, 0.5, 0.064], ["N", 0.1667, 0.8333, 0.064], ["N", 0.0, 0.0, 0.064], ["N", 0.1667, 0.3333, 0.064], ["N", 0.3333, 0.6667, 0.064], ["N", 0.3333, 0.1667, 0.064], ["N", 0.5, 0.5, 0.064], ["N", 0.6667, 0.8333, 0.064], ["N", 0.5, 0.0, 0.064], ["N", 0.6667, 0.3333, 0.064], ["N", 0.8333, 0.6667, 0.064], ["N", 0.8333, 0.1667, 0.064], ["Ga", 0.0, 0.5, 0.1027], ["Ga", 0.1667, 0.8333, 0.1027], ["Ga", 0.0, 0.0, 0.1027], ["Ga", 0.1667, 0.3333, 0.1027], ["Ga", 0.3333, 0.6667, 0.1027], ["Ga", 0.3333, 0.1667, 0.1027], ["Ga", 0.5, 0.5, 0.1027], ["Ga", 0.6667, 0.8333, 0.1027], ["Ga", 0.5, 0.0, 0.1027], ["Ga", 0.6667, 0.3333, 0.1027], ["Ga", 0.8333, 0.6667, 0.1027], ["Ga", 0.8333, 0.1667, 0.1027], ["N", 0.1667, 0.6667, 0.1153], ["N", 0.3333, 1.0, 0.1153], ["N", 0.1667, 0.1667, 0.1153], ["N", 0.3333, 0.5, 0.1153], ["N", 0.5, 0.8333, 0.1153], ["N", 0.5, 0.3333, 0.1153], ["N", 0.6667, 0.6667, 0.1153], ["N", 0.8333, 1.0, 0.1153], ["N", 0.6667, 0.1667, 0.1153], ["N", 0.8333, 0.5, 0.1153], ["N", 0.0, 0.8333, 0.1153], ["N", 1.0, 0.3333, 0.1153], ["Ga", 0.1667, 0.6667, 0.154], ["Ga", 0.3333, 1.0, 0.154], ["Ga", 0.1667, 0.1667, 0.154], ["Ga", 0.3333, 0.5, 0.154], ["Ga", 0.5, 0.8333, 0.154], ["Ga", 0.5, 0.3333, 0.154], ["Ga", 0.6667, 0.6667, 0.154], ["Ga", 0.8333, 1.0, 0.154], ["Ga", 0.6667, 0.1667, 0.154], ["Ga", 0.8333, 0.5, 0.154], ["Ga", 0.0, 0.8333, 0.154], ["Ga", 1.0, 0.3333, 0.154], ["N", 0.0, 0.5, 0.1667], ["N", 0.1667, 0.8333, 0.1667], ["N", 0.0, 0.0, 0.1667], ["N", 0.1667, 0.3333, 0.1667], ["N", 0.3333, 0.6667, 0.1667], ["N", 0.3333, 0.1667, 0.1667], ["N", 0.5, 0.5, 0.1667], ["N", 0.6667, 0.8333, 0.1667], ["N", 0.5, 0.0, 0.1667], ["N", 0.6667, 0.3333, 0.1667], ["N", 0.8333, 0.6667, 0.1667], ["N", 0.8333, 0.1667, 0.1667], ["Ga", 0.0, 0.5, 0.2054], ["Ga", 0.1667, 0.8333, 0.2054], ["Ga", 0.0, 0.0, 0.2054], ["Ga", 0.1667, 0.3333, 0.2054], ["Ga", 0.3333, 0.6667, 0.2054], ["Ga", 0.3333, 0.1667, 0.2054], ["Ga", 0.5, 0.5, 0.2054], ["Ga", 0.6667, 0.8333, 0.2054], ["Ga", 0.5, 0.0, 0.2054], ["Ga", 0.6667, 0.3333, 0.2054], ["Ga", 0.8333, 0.6667, 0.2054], ["Ga", 0.8333, 0.1667, 0.2054], ["N", 0.1667, 0.6667, 0.218], ["N", 0.3333, 1.0, 0.218], ["N", 0.1667, 0.1667, 0.218], ["N", 0.3333, 0.5, 0.218], ["N", 0.5, 0.8333, 0.218], ["N", 0.5, 0.3333, 0.218], ["N", 0.6667, 0.6667, 0.218], ["N", 0.8333, 1.0, 0.218], ["N", 0.6667, 0.1667, 0.218], ["N", 0.8333, 0.5, 0.218], ["N", 0.0, 0.8333, 0.218], ["N", 1.0, 0.3333, 0.218], ["H", 0.3333, 1.0, 0.2382], ["H", 0.1667, 0.1667, 0.2382], ["H", 0.3333, 0.5, 0.2382], ["H", 0.5, 0.8333, 0.2382], ["H", 0.6667, 0.6667, 0.2382], ["H", 0.6667, 0.1667, 0.2382], ["H", 0.8333, 0.5, 0.2382], ["H", 0.0, 0.8333, 0.2382], ["H", 1.0, 0.3333, 0.2382], ["O", 0.0337, 0.8099, 0.9118], ["O", 0.4416, 0.8379, 0.8224], ["Si", 0.0194, 0.7183, 0.8855], ["Ca", 0.7325, 0.7288, 0.6889], ["Ca", 0.5542, 0.6984, 0.8788], ["Ca", 0.4234, 0.938, 0.6803], ["Ca", 0.8765, 0.9559, 0.817], ["O", 0.2161, 0.8671, 0.9635], ["O", 0.2501, 0.8742, 0.7113], ["Si", 0.2731, 0.5805, 0.6696], ["Ca", 0.096, 0.9809, 0.7173], ["Ca", 0.2104, 0.0201, 0.8935], ["O", 0.7118, 0.9156, 0.7118], ["Ca", 0.7528, 0.6273, 0.837], ["O", 0.6783, 0.3499, 0.5933], ["O", 0.4967, 0.0559, 0.59], ["O", 0.1684, 0.1725, 0.6859], ["Ca", 0.733, 0.533, 0.6236], ["Ca", 0.8028, 0.224, 0.8181], ["O", 0.9805, 0.6725, 0.6317], ["O", 0.6377, 0.1851, 0.6908], ["O", 0.3472, 0.3484, 0.814], ["O", 0.0635, 0.1243, 0.7952], ["O", 0.1359, 0.2985, 0.9626], ["O", 0.8973, 0.5931, 0.7054], ["Ca", 0.1138, 0.2849, 0.8282], ["O", 0.8192, 0.6372, 0.9629], ["O", 0.3803, 0.0968, 0.8625], ["O", 0.9045, 0.1339, 0.8451], ["O", 0.2029, 0.4816, 0.7508], ["O", 0.0141, 0.9272, 0.6144], ["O", 0.7498, 0.3929, 0.8334], ["Ca", 0.3404, 0.3503, 0.6643], ["O", 0.3853, 0.7281, 0.6555], ["Ca", 0.8203, 0.4116, 0.8808], ["Ca", 0.9388, 0.3558, 0.6691], ["O", 0.1466, 0.8266, 0.8657], ["O", 0.8018, 0.45, 0.9233], ["Si", 0.3233, 0.9338, 0.7403], ["Ca", 0.4502, 0.2376, 0.607], ["O", 0.6764, 0.8145, 0.9637], ["O", 0.9496, 0.2994, 0.7098], ["Ca", 0.9232, 0.5286, 0.802], ["Ca", 0.4874, 0.0046, 0.8849], ["O", 0.891, 0.1489, 0.6433], ["Ca", 0.0042, 0.2568, 0.7684], ["O", 0.9781, 0.5229, 0.9639], ["O", 0.995, 0.1331, 0.9193], ["O", 0.9947, 0.0186, 0.964], ["Ca", 0.8325, 0.063, 0.8872], ["Ca", 0.0574, 0.7389, 0.6749], ["Ca", 0.5236, 0.8165, 0.9368], ["Si", 0.6133, 0.2507, 0.664], ["O", 0.1332, 0.5795, 0.6807], ["O", 0.5012, 0.0113, 0.9628], ["O", 0.4828, 0.0696, 0.737], ["Si", 0.4099, 0.4954, 0.8293], ["O", 0.9041, 0.5663, 0.7566], ["O", 0.859, 0.1647, 0.9618], ["Si", 0.0016, 0.1594, 0.9506], ["Ca", 0.0558, 0.5292, 0.7255], ["Ca", 0.1525, 0.0295, 0.6511], ["O", 0.5019, 0.4757, 0.5949], ["O", 0.875, 0.7605, 0.8049], ["Ca", 0.5308, 0.2998, 0.7198], ["O", 0.2516, 0.8994, 0.6531], ["O", 0.6654, 0.5486, 0.7295], ["Si", 0.8246, 0.4982, 0.9533], ["Ca", 0.9174, 0.0715, 0.689], ["O", 0.0581, 0.5934, 0.8915], ["Ca", 0.533, 0.0129, 0.7807], ["O", 0.5318, 0.1228, 0.6425], ["Ca", 0.252, 0.6309, 0.7878], ["Ca", 0.0898, 0.2582, 0.618], ["Ca", 0.7269, 0.1326, 0.7263], ["O", 0.6731, 0.6842, 0.6452], ["O", 0.6631, 0.8511, 0.5943], ["O", 0.0069, 0.167, 0.5767], ["O", 0.34, 0.5238, 0.6923], ["O", 0.1476, 0.8059, 0.592], ["O", 0.3281, 0.6731, 0.9599], ["Ca", 0.7013, 0.2049, 0.9376], ["Ca", 0.494, 0.651, 0.6176], ["O", 0.4707, 0.6248, 0.8066], ["Ca", 0.374, 0.8914, 0.6189], ["O", 0.6583, 0.8857, 0.7915], ["O", 0.9015, 0.7868, 0.7379], ["O", 0.3311, 0.684, 0.5942], ["O", 0.7064, 0.1698, 0.8945], ["Ca", 0.1665, 0.3036, 0.7191], ["O", 0.7667, 0.1615, 0.7714], ["O", 0.5264, 0.3275, 0.6725], ["O", 0.9524, 0.8873, 0.6779], ["O", 0.0172, 0.3899, 0.8049], ["O", 0.3377, 0.8212, 0.7588], ["O", 0.6975, 0.3574, 0.9673], ["O", 0.2677, 0.2248, 0.6271], ["O", 0.5294, 0.5066, 0.8493], ["Ca", 0.2391, 0.6661, 0.8627], ["O", 0.8645, 0.6421, 0.873], ["O", 0.3658, 0.0096, 0.921], ["O", 0.7033, 0.8472, 0.9063], ["O", 0.4066, 0.7688, 0.8927], ["O", 0.6593, 0.8052, 0.8406], ["O", 0.132, 0.7187, 0.8059], ["O", 0.221, 0.9839, 0.7543], ["Ca", 0.8106, 0.9035, 0.6283], ["Si", 0.8363, 0.6179, 0.733], ["Ca", 0.158, 0.6734, 0.9354], ["Ca", 0.1296, 0.5902, 0.6168], ["Ca", 0.4994, 0.2737, 0.8346], ["Ca", 0.2877, 0.187, 0.7786], ["O", 0.9931, 0.422, 0.5908], ["Ca", 0.2829, 0.9282, 0.8275], ["Ca", 0.0383, 0.8052, 0.7763], ["O", 0.8611, 0.6879, 0.5903], ["Si", 0.0045, 0.7808, 0.6076], ["Si", 0.355, 0.0103, 0.9528], ["O", 0.759, 0.3603, 0.6487], ["O", 0.426, 0.1145, 0.8021], ["O", 0.3637, 0.3211, 0.7395], ["O", 0.3554, 0.1474, 0.9642], ["Ca", 0.7301, 0.2018, 0.6138], ["Ca", 0.4306, 0.5411, 0.7382], ["O", 0.9958, 0.0959, 0.7354], ["Ca", 0.8486, 0.8308, 0.9358], ["Ca", 0.8035, 0.9147, 0.7518], ["O", 0.2903, 0.5084, 0.8455], ["O", 0.2061, 0.4607, 0.6453], ["Si", 0.5604, 0.7947, 0.816]]}, "structure_after_r2scan": {"lattice_angstrom": [[9.567, 5.524, 0.0], [-9.567, 5.524, 0.0], [0.0, 0.0, 50.584]], "sites_fractional": [["Ga", 0.9981, 0.4916, 0.5565], ["Ga", 0.1619, 0.8299, 0.5548], ["Ga", 0.9983, 0.0137, 0.555], ["Ga", 0.1528, 0.3227, 0.5524], ["Ga", 0.3314, 0.6717, 0.5577], ["Ga", 0.3371, 0.1637, 0.5463], ["Ga", 0.4991, 0.4995, 0.5585], ["Ga", 0.663, 0.8354, 0.5576], ["Ga", 0.5041, 0.0061, 0.557], ["Ga", 0.6742, 0.3383, 0.5581], ["Ga", 0.832, 0.6696, 0.5543], ["Ga", 0.8513, 0.1667, 0.552], ["N", 0.1625, 0.6641, 0.5429], ["N", 0.3313, 0.9937, 0.5416], ["N", 0.172, 0.1666, 0.5405], ["N", 0.3281, 0.497, 0.5449], ["N", 0.4979, 0.8363, 0.5432], ["N", 0.504, 0.3341, 0.543], ["N", 0.662, 0.6662, 0.5433], ["N", 0.8268, 0.991, 0.5406], ["N", 0.6783, 0.1713, 0.544], ["N", 0.8366, 0.5033, 0.5429], ["N", 0.0008, 0.8431, 0.5431], ["N", 0.001, 0.3373, 0.5386], ["Ga", 0.1661, 0.665, 0.5043], ["Ga", 0.3331, 0.9961, 0.5027], ["Ga", 0.1653, 0.1663, 0.5019], ["Ga", 0.3334, 0.5008, 0.5049], ["Ga", 0.5001, 0.8337, 0.5046], ["Ga", 0.5039, 0.3372, 0.5034], ["Ga", 0.6659, 0.6675, 0.5046], ["Ga", 0.8312, 0.9975, 0.5028], ["Ga", 0.6684, 0.1677, 0.5046], ["Ga", 0.8345, 0.5002, 0.5043], ["Ga", 0.0, 0.8348, 0.504], ["Ga", 0.9997, 0.3347, 0.5016], ["N", 0.0, 0.5, 0.4907], ["N", 0.1667, 0.8333, 0.4907], ["N", 0.0, 0.0, 0.4907], ["N", 0.1667, 0.3333, 0.4907], ["N", 0.3333, 0.6667, 0.4907], ["N", 0.3333, 0.1667, 0.4907], ["N", 0.5, 0.5, 0.4907], ["N", 0.6667, 0.8333, 0.4907], ["N", 0.5, 0.0, 0.4907], ["N", 0.6667, 0.3333, 0.4907], ["N", 0.8333, 0.6667, 0.4907], ["N", 0.8333, 0.1667, 0.4907], ["Ga", 0.0, 0.5, 0.452], ["Ga", 0.1667, 0.8333, 0.452], ["Ga", 0.0, 0.0, 0.452], ["Ga", 0.1667, 0.3333, 0.452], ["Ga", 0.3333, 0.6667, 0.452], ["Ga", 0.3333, 0.1667, 0.452], ["Ga", 0.5, 0.5, 0.452], ["Ga", 0.6667, 0.8333, 0.452], ["Ga", 0.5, 0.0, 0.452], ["Ga", 0.6667, 0.3333, 0.452], ["Ga", 0.8333, 0.6667, 0.452], ["Ga", 0.8333, 0.1667, 0.452], ["N", 0.1667, 0.6667, 0.4393], ["N", 0.3333, 1.0, 0.4393], ["N", 0.1667, 0.1667, 0.4393], ["N", 0.3333, 0.5, 0.4393], ["N", 0.5, 0.8333, 0.4393], ["N", 0.5, 0.3333, 0.4393], ["N", 0.6667, 0.6667, 0.4393], ["N", 0.8333, 1.0, 0.4393], ["N", 0.6667, 0.1667, 0.4393], ["N", 0.8333, 0.5, 0.4393], ["N", 0.0, 0.8333, 0.4393], ["N", 1.0, 0.3333, 0.4393], ["Ga", 0.1667, 0.6667, 0.4006], ["Ga", 0.3333, 1.0, 0.4006], ["Ga", 0.1667, 0.1667, 0.4006], ["Ga", 0.3333, 0.5, 0.4006], ["Ga", 0.5, 0.8333, 0.4006], ["Ga", 0.5, 0.3333, 0.4006], ["Ga", 0.6667, 0.6667, 0.4006], ["Ga", 0.8333, 1.0, 0.4006], ["Ga", 0.6667, 0.1667, 0.4006], ["Ga", 0.8333, 0.5, 0.4006], ["Ga", 0.0, 0.8333, 0.4006], ["Ga", 1.0, 0.3333, 0.4006], ["N", 0.0, 0.5, 0.388], ["N", 0.1667, 0.8333, 0.388], ["N", 0.0, 0.0, 0.388], ["N", 0.1667, 0.3333, 0.388], ["N", 0.3333, 0.6667, 0.388], ["N", 0.3333, 0.1667, 0.388], ["N", 0.5, 0.5, 0.388], ["N", 0.6667, 0.8333, 0.388], ["N", 0.5, 0.0, 0.388], ["N", 0.6667, 0.3333, 0.388], ["N", 0.8333, 0.6667, 0.388], ["N", 0.8333, 0.1667, 0.388], ["Ga", 0.0, 0.5, 0.3493], ["Ga", 0.1667, 0.8333, 0.3493], ["Ga", 0.0, 0.0, 0.3493], ["Ga", 0.1667, 0.3333, 0.3493], ["Ga", 0.3333, 0.6667, 0.3493], ["Ga", 0.3333, 0.1667, 0.3493], ["Ga", 0.5, 0.5, 0.3493], ["Ga", 0.6667, 0.8333, 0.3493], ["Ga", 0.5, 0.0, 0.3493], ["Ga", 0.6667, 0.3333, 0.3493], ["Ga", 0.8333, 0.6667, 0.3493], ["Ga", 0.8333, 0.1667, 0.3493], ["N", 0.1667, 0.6667, 0.3366], ["N", 0.3333, 1.0, 0.3366], ["N", 0.1667, 0.1667, 0.3366], ["N", 0.3333, 0.5, 0.3366], ["N", 0.5, 0.8333, 0.3366], ["N", 0.5, 0.3333, 0.3366], ["N", 0.6667, 0.6667, 0.3366], ["N", 0.8333, 1.0, 0.3366], ["N", 0.6667, 0.1667, 0.3366], ["N", 0.8333, 0.5, 0.3366], ["N", 0.0, 0.8333, 0.3366], ["N", 1.0, 0.3333, 0.3366], ["H", 0.3333, 1.0, 0.3165], ["H", 0.1667, 0.1667, 0.3165], ["H", 0.3333, 0.5, 0.3165], ["H", 0.5, 0.8333, 0.3165], ["H", 0.6667, 0.6667, 0.3165], ["H", 0.6667, 0.1667, 0.3165], ["H", 0.8333, 0.5, 0.3165], ["H", 0.0, 0.8333, 0.3165], ["H", 1.0, 0.3333, 0.3165], ["Ga", 0.9991, 0.5024, 0.9995], ["Ga", 0.1706, 0.8348, 0.9994], ["Ga", 0.9989, 0.0002, 0.9996], ["Ga", 0.1619, 0.3282, 0.9975], ["Ga", 0.332, 0.6678, 0.9959], ["Ga", 0.3321, 0.1634, 0.9998], ["Ga", 0.4998, 0.5009, 0.0058], ["Ga", 0.6679, 0.8328, 0.9985], ["Ga", 0.5007, 0.9985, 0.0003], ["Ga", 0.6691, 0.334, 0.003], ["Ga", 0.8312, 0.6635, 0.9996], ["Ga", 0.8354, 0.1654, 0.9991], ["N", 0.1672, 0.6668, 0.0118], ["N", 0.3355, 0.9999, 0.0135], ["N", 0.1678, 0.1663, 0.0123], ["N", 0.3295, 0.4977, 0.0107], ["N", 0.499, 0.8308, 0.0118], ["N", 0.4984, 0.332, 0.0128], ["N", 0.6679, 0.6658, 0.0133], ["N", 0.8329, 0.9996, 0.013], ["N", 0.6684, 0.1645, 0.0125], ["N", 0.8352, 0.5025, 0.0142], ["N", 0.9999, 0.8323, 0.0111], ["N", 1.0, 0.3354, 0.0118], ["Ga", 0.167, 0.6668, 0.0504], ["Ga", 0.3336, 0.9996, 0.0515], ["Ga", 0.1666, 0.1668, 0.0508], ["Ga", 0.3302, 0.4999, 0.0508], ["Ga", 0.4996, 0.8325, 0.0503], ["Ga", 0.4992, 0.3317, 0.052], ["Ga", 0.6687, 0.6686, 0.0519], ["Ga", 0.8331, 0.0001, 0.051], ["Ga", 0.6672, 0.1651, 0.0513], ["Ga", 0.8349, 0.5014, 0.0519], ["Ga", 0.0005, 0.8335, 0.0505], ["Ga", 0.9997, 0.3337, 0.0505], ["N", 0.0, 0.5, 0.064], ["N", 0.1667, 0.8333, 0.064], ["N", 0.0, 0.0, 0.064], ["N", 0.1667, 0.3333, 0.064], ["N", 0.3333, 0.6667, 0.064], ["N", 0.3333, 0.1667, 0.064], ["N", 0.5, 0.5, 0.064], ["N", 0.6667, 0.8333, 0.064], ["N", 0.5, 0.0, 0.064], ["N", 0.6667, 0.3333, 0.064], ["N", 0.8333, 0.6667, 0.064], ["N", 0.8333, 0.1667, 0.064], ["Ga", 0.0, 0.5, 0.1027], ["Ga", 0.1667, 0.8333, 0.1027], ["Ga", 0.0, 0.0, 0.1027], ["Ga", 0.1667, 0.3333, 0.1027], ["Ga", 0.3333, 0.6667, 0.1027], ["Ga", 0.3333, 0.1667, 0.1027], ["Ga", 0.5, 0.5, 0.1027], ["Ga", 0.6667, 0.8333, 0.1027], ["Ga", 0.5, 0.0, 0.1027], ["Ga", 0.6667, 0.3333, 0.1027], ["Ga", 0.8333, 0.6667, 0.1027], ["Ga", 0.8333, 0.1667, 0.1027], ["N", 0.1667, 0.6667, 0.1153], ["N", 0.3333, 1.0, 0.1153], ["N", 0.1667, 0.1667, 0.1153], ["N", 0.3333, 0.5, 0.1153], ["N", 0.5, 0.8333, 0.1153], ["N", 0.5, 0.3333, 0.1153], ["N", 0.6667, 0.6667, 0.1153], ["N", 0.8333, 1.0, 0.1153], ["N", 0.6667, 0.1667, 0.1153], ["N", 0.8333, 0.5, 0.1153], ["N", 0.0, 0.8333, 0.1153], ["N", 1.0, 0.3333, 0.1153], ["Ga", 0.1667, 0.6667, 0.154], ["Ga", 0.3333, 1.0, 0.154], ["Ga", 0.1667, 0.1667, 0.154], ["Ga", 0.3333, 0.5, 0.154], ["Ga", 0.5, 0.8333, 0.154], ["Ga", 0.5, 0.3333, 0.154], ["Ga", 0.6667, 0.6667, 0.154], ["Ga", 0.8333, 1.0, 0.154], ["Ga", 0.6667, 0.1667, 0.154], ["Ga", 0.8333, 0.5, 0.154], ["Ga", 0.0, 0.8333, 0.154], ["Ga", 1.0, 0.3333, 0.154], ["N", 0.0, 0.5, 0.1667], ["N", 0.1667, 0.8333, 0.1667], ["N", 0.0, 0.0, 0.1667], ["N", 0.1667, 0.3333, 0.1667], ["N", 0.3333, 0.6667, 0.1667], ["N", 0.3333, 0.1667, 0.1667], ["N", 0.5, 0.5, 0.1667], ["N", 0.6667, 0.8333, 0.1667], ["N", 0.5, 0.0, 0.1667], ["N", 0.6667, 0.3333, 0.1667], ["N", 0.8333, 0.6667, 0.1667], ["N", 0.8333, 0.1667, 0.1667], ["Ga", 0.0, 0.5, 0.2054], ["Ga", 0.1667, 0.8333, 0.2054], ["Ga", 0.0, 0.0, 0.2054], ["Ga", 0.1667, 0.3333, 0.2054], ["Ga", 0.3333, 0.6667, 0.2054], ["Ga", 0.3333, 0.1667, 0.2054], ["Ga", 0.5, 0.5, 0.2054], ["Ga", 0.6667, 0.8333, 0.2054], ["Ga", 0.5, 0.0, 0.2054], ["Ga", 0.6667, 0.3333, 0.2054], ["Ga", 0.8333, 0.6667, 0.2054], ["Ga", 0.8333, 0.1667, 0.2054], ["N", 0.1667, 0.6667, 0.218], ["N", 0.3333, 1.0, 0.218], ["N", 0.1667, 0.1667, 0.218], ["N", 0.3333, 0.5, 0.218], ["N", 0.5, 0.8333, 0.218], ["N", 0.5, 0.3333, 0.218], ["N", 0.6667, 0.6667, 0.218], ["N", 0.8333, 1.0, 0.218], ["N", 0.6667, 0.1667, 0.218], ["N", 0.8333, 0.5, 0.218], ["N", 0.0, 0.8333, 0.218], ["N", 1.0, 0.3333, 0.218], ["H", 0.3333, 1.0, 0.2382], ["H", 0.1667, 0.1667, 0.2382], ["H", 0.3333, 0.5, 0.2382], ["H", 0.5, 0.8333, 0.2382], ["H", 0.6667, 0.6667, 0.2382], ["H", 0.6667, 0.1667, 0.2382], ["H", 0.8333, 0.5, 0.2382], ["H", 0.0, 0.8333, 0.2382], ["H", 1.0, 0.3333, 0.2382], ["O", 0.018, 0.8029, 0.9122], ["O", 0.3974, 0.8176, 0.8301], ["Si", 0.9972, 0.7085, 0.886], ["Ca", 0.7198, 0.7519, 0.688], ["Ca", 0.5249, 0.6834, 0.8815], ["Ca", 0.4061, 0.9599, 0.6814], ["Ca", 0.8328, 0.9449, 0.8166], ["O", 0.2106, 0.8634, 0.9633], ["O", 0.2199, 0.8771, 0.7108], ["Si", 0.2662, 0.6018, 0.6697], ["Ca", 0.0751, 0.9932, 0.7163], ["Ca", 0.1943, 0.0108, 0.8938], ["O", 0.699, 0.9512, 0.7082], ["Ca", 0.7189, 0.619, 0.8396], ["O", 0.6753, 0.3552, 0.5937], ["O", 0.4938, 0.0626, 0.5901], ["O", 0.1695, 0.195, 0.6847], ["Ca", 0.7219, 0.5366, 0.6253], ["Ca", 0.7702, 0.2215, 0.8166], ["O", 0.977, 0.6814, 0.6319], ["O", 0.5864, 0.2265, 0.6919], ["O", 0.3116, 0.3388, 0.8141], ["O", 0.0213, 0.1116, 0.7931], ["O", 0.127, 0.2914, 0.9621], ["O", 0.8793, 0.6255, 0.7047], ["Ca", 0.0758, 0.2771, 0.8265], ["O", 0.8118, 0.6321, 0.9628], ["O", 0.3589, 0.0877, 0.8623], ["O", 0.8672, 0.1287, 0.8435], ["O", 0.1754, 0.4908, 0.7493], ["O", 0.0068, 0.9318, 0.6121], ["O", 0.7201, 0.3884, 0.8335], ["Ca", 0.3324, 0.3708, 0.6612], ["O", 0.3726, 0.748, 0.6547], ["Ca", 0.7994, 0.4023, 0.8804], ["Ca", 0.9517, 0.3826, 0.6656], ["O", 0.1223, 0.8158, 0.8657], ["O", 0.7897, 0.4421, 0.9232], ["Si", 0.293, 0.9342, 0.7398], ["Ca", 0.4443, 0.2647, 0.6086], ["O", 0.6685, 0.8098, 0.9639], ["O", 0.9299, 0.3171, 0.7066], ["Ca", 0.8936, 0.5394, 0.8021], ["Ca", 0.4686, 0.9931, 0.8836], ["O", 0.8895, 0.1631, 0.6417], ["Ca", 0.9821, 0.2666, 0.7662], ["O", 0.9756, 0.5229, 0.9632], ["O", 0.9771, 0.1247, 0.9191], ["O", 0.9855, 0.0128, 0.9636], ["Ca", 0.8128, 0.0543, 0.8865], ["Ca", 0.0486, 0.7599, 0.6743], ["Ca", 0.5151, 0.8161, 0.9376], ["Si", 0.6024, 0.2642, 0.6607], ["O", 0.1282, 0.6018, 0.6816], ["O", 0.4941, 0.0092, 0.9627], ["O", 0.452, 0.0727, 0.7359], ["Si", 0.3715, 0.484, 0.8302], ["O", 0.8737, 0.5797, 0.7557], ["O", 0.8499, 0.1601, 0.962], ["Si", 0.9903, 0.1529, 0.9503], ["Ca", 0.0329, 0.5477, 0.7242], ["Ca", 0.1375, 0.0513, 0.6491], ["O", 0.5021, 0.4912, 0.5943], ["O", 0.8425, 0.7502, 0.8077], ["Ca", 0.5043, 0.3072, 0.7258], ["O", 0.2429, 0.929, 0.6528], ["O", 0.6368, 0.5571, 0.7285], ["Si", 0.8203, 0.4946, 0.953], ["Ca", 0.907, 0.0949, 0.6868], ["O", 0.0361, 0.5838, 0.8916], ["Ca", 0.5095, 0.0147, 0.7776], ["O", 0.5404, 0.1139, 0.6449], ["Ca", 0.2189, 0.6306, 0.7867], ["Ca", 0.0786, 0.2846, 0.6153], ["Ca", 0.7047, 0.1562, 0.7214], ["O", 0.668, 0.7004, 0.6449], ["O", 0.6678, 0.862, 0.5932], ["O", 0.9998, 0.1679, 0.5765], ["O", 0.3358, 0.5434, 0.6914], ["O", 0.1414, 0.8082, 0.5918], ["O", 0.3222, 0.6686, 0.9605], ["Ca", 0.6921, 0.2008, 0.9372], ["Ca", 0.4976, 0.6696, 0.6164], ["O", 0.4331, 0.6189, 0.8086], ["Ca", 0.3717, 0.9102, 0.6207], ["O", 0.612, 0.8877, 0.7957], ["O", 0.864, 0.8024, 0.7384], ["O", 0.3343, 0.6978, 0.5934], ["O", 0.6866, 0.1585, 0.8944], ["Ca", 0.1536, 0.3232, 0.717], ["O", 0.7422, 0.1458, 0.7657], ["O", 0.5201, 0.3465, 0.6518], ["O", 0.9392, 0.9105, 0.6758], ["O", 0.9817, 0.3889, 0.8029], ["O", 0.3157, 0.8237, 0.7574], ["O", 0.6961, 0.3536, 0.9677], ["O", 0.2487, 0.2437, 0.6242], ["O", 0.4909, 0.4948, 0.8503], ["Ca", 0.22, 0.6599, 0.8637], ["O", 0.8401, 0.6324, 0.8744], ["O", 0.3549, 0.0056, 0.9208], ["O", 0.685, 0.8405, 0.9064], ["O", 0.3773, 0.7539, 0.8965], ["O", 0.6255, 0.7941, 0.8431], ["O", 0.1044, 0.7261, 0.8028], ["O", 0.1916, 0.9841, 0.7541], ["Ca", 0.8115, 0.9182, 0.6282], ["Si", 0.8086, 0.6355, 0.7324], ["Ca", 0.1601, 0.6727, 0.9334], ["Ca", 0.1348, 0.6116, 0.6156], ["Ca", 0.4703, 0.2668, 0.8345], ["Ca", 0.2537, 0.1833, 0.7788], ["O", 0.0064, 0.4336, 0.5905], ["Ca", 0.2559, 0.9209, 0.8273], ["Ca", 0.0005, 0.8165, 0.7767], ["O", 0.8545, 0.6857, 0.5902], ["Si", 0.9973, 0.7841, 0.6071], ["Si", 0.3475, 0.0075, 0.9525], ["O", 0.76, 0.3627, 0.649], ["O", 0.4036, 0.1112, 0.8014], ["O", 0.3367, 0.3328, 0.7418], ["O", 0.3482, 0.1443, 0.9642], ["Ca", 0.7199, 0.2, 0.6144], ["Ca", 0.41, 0.5544, 0.739], ["O", 0.9846, 0.1173, 0.7327], ["Ca", 0.8363, 0.8254, 0.9351], ["Ca", 0.7847, 0.9535, 0.7494], ["O", 0.2464, 0.488, 0.8461], ["O", 0.1941, 0.4792, 0.6458], ["Si", 0.5197, 0.7862, 0.8199]]}, "definitions": "The barrier for holes is the channel's valence edge less the insulator's, and that for electrons is the insulator's conduction edge less the channel's. By our own rule, the glass's valence edge passes over one filled level for every 20 anions, which in oxides usually puts it 0.2 to 0.7 eV under the highest, and with nitrogen can put it further. Its conduction edge passes over up to as many empty levels that are spread over fewer than ten atoms.", "run_times": ["r²SCAN and HSE06 on the channel's crystal (4 atoms): 11 s on 16 vCPUs (Intel Xeon).", "melt, quench and vibrations of the glass with PET-MAD, 6 runs (110 atoms): 2,308 to 2,383 s each on 4 vCPUs (AMD EPYC).", "r²SCAN relaxation of the glass in the DFT code, 6 runs (110 atoms): 135 to 1,179 s each on 16 vCPUs (AMD EPYC, Intel Xeon).", "levels of the glass in the DFT code, once with HSE06 and twice with dielectric-dependent PBE0, 6 runs (110 atoms): 240 to 661 s each on 16 vCPUs (AMD EPYC).", "melt and quench of the insulator on the channel with PET-MAD, 10 runs (298 atoms): 1,369 to 2,965 s each on 16 vCPUs (AMD EPYC).", "r²SCAN relaxation of the stack in the DFT code, 10 runs (388 atoms): 345 to 1,219 s each on 16 vCPUs (Intel Xeon)."]}